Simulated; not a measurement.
{"formula": "V4MoFe3", "space_group": "Pmmm", "property": "magnetocrystalline anisotropy and orbital moments", "method": {"name": "r²SCAN with spin–orbit coupling, in the projected form, by second variation, summed by tetrahedra", "program": "dft", "known_error": "On 20 ferromagnetic metals in our tests, given their measured structures and orders, it had the measured easy direction for 16 and the anisotropy constant within a factor of two for 10, but another order can reverse its sign. r²SCAN has no unique form for spins that can tilt. On 60 random magnets with small cells, in the DFT code but with smearing, older PAW data and coarser k-meshes, the spin–orbit part in its multicollinear form, which we trust less, differed from the projected form's by a median of 21%, and had the other sign for 6. In the projected form, second variation came within 10% of self-consistent runs for 56 of the 58 of those that had both."}, "notes": ["The anisotropy field is 2K/M, the magnetic hardness is √(K/μ₀M²), and the bound on the energy product is for a coercivity as large as that field.", "The anisotropy is for 0 K, and includes the dipolar energy. We haven't tested the orbital moments against measurements.", "The remaining notes are on the crystal's structure and ground state.", "r²SCAN puts the magnetic metals Cr, Fe and Co too low in energy beside many of their compounds, so one that has been made can seem unstable, most of all where that element is among its competing phases.", "r²SCAN can give a metal moments that are too large, or that the real one lacks, and can choose the wrong order."], "values": {"anisotropy_constant_MJ_per_m3": 0.18, "anisotropy_energy_meV_per_magnetic_atom": 0.017, "easy_axis": "c", "hard_axis": "a", "direction_is_clear_of_the_k_point_error": true, "anisotropy_field_T": 1.7, "magnetic_hardness_parameter": 1.81, "bound_on_the_energy_product_kJ_per_m3": 13, "spin_magnetisation_T": 0.26, "orbital_moments_μB": {"spins along c": {"V1": -0.017, "V2": -0.031, "V3": -0.028, "Mo": -0.003, "Fe1": 0.044, "Fe2": 0.046}, "spins along b": {"V1": -0.028, "V2": -0.028, "V3": -0.025, "Mo": 0.0, "Fe1": 0.044, "Fe2": 0.046}}}, "structure": {"cell": {"a": 2.992, "b": 4.186, "c": 8.379}, "sites": [["V", "1a", 0, 0, 0], ["V", "1c", 0, 0, 0.5], ["V", "2r", 0, 0.5, 0.2549], ["Mo", "1f", 0.5, 0.5, 0], ["Fe", "1h", 0.5, 0.5, 0.5], ["Fe", "2s", 0.5, 0, 0.2535]], "relaxed_in": "r²SCAN", "starting_structure": "a calculated one from the Alexandria database"}, "ground_state": {"method": "r²SCAN", "program": "dft", "energy_above_hull_meV_per_atom": 53, "magnetic_order": "ferrimagnetic"}, "notes_on_the_results": {"notes": ["In the calculated order, spins are opposed in all of the Fe1–V3 pairs at 2.54 Å and in all of the Fe2–V2 pairs at 2.55 Å. An element's sites are numbered as they come in the structure. The real crystal's pattern can be another.", "Spin–orbit coupling is added to the collinear state by second variation. In r²SCAN the spin moments within atomic spheres are V1 −0.79, V2 −1.49, V3 −1.12, Mo 0.46, Fe1 2.54, Fe2 2.50 μB. The magnetic atoms are taken to be those of V1, V2, V3, Fe1 and Fe2.", "The easiest direction is c. Spins along b cost 0.0165 meV per magnetic atom more, and along a, the hardest, 0.0225. The barrier between the first two is K = 0.176 MJ/m³, to within about 0.022 from the k-points and how they are summed.", "In meV per magnetic atom, the energy along b less that along c is made of +0.0159 from spin–orbit coupling in second variation with smearing, +0.0000 from removing the smearing and +0.0006 from the dipolar fields between the atoms (without a sample's shape). Half the change in each element's spin–orbit energy is V +0.0015, Mo +0.0153, Fe −0.0015. That splits what two elements cause together equally between them, and would add up to the first part if second order were exact.", "Orbital moments are means over a site's atoms, projected on orthogonalised (Löwdin) atomic orbitals, in second variation, and positive where parallel to the atom's spin.", "The dipolar part is summed over the spin density of the run without spin–orbit coupling. It leaves out each atom's field on itself, taking an atom to be all the points that lie nearest to it. With touching spheres as the atoms, it would be +0.0005 meV per magnetic atom, in place of +0.0006.", "In its projected form, r²SCAN sees the spin density only along the direction that is being tested, so a tilt of the spins away from that direction has no exchange field.", "The finest k-mesh has 3,920 points. The directions' energies are summed on it by tetrahedra, which have no smearing but converge more slowly with the k-mesh. The density, the spin and orbital moments and the elements' shares have a Gaussian smearing of 0.1 eV. The PAW data and the cutoff, of 561 eV, are the defaults of the DFT code."]}, "run_times": {"this_property": ["r²SCAN single point (8 atoms, 490 k-points, spin-polarised): 28 s on 4 vCPUs (Intel Xeon).", "NumPy and SciPy, dipolar sum over the spin density: 3 s on 4 vCPUs (Intel Xeon).", "r²SCAN single point with force-theorem magnetic anisotropy, continued from the converged state (8 atoms, 490 k-points, 3,920-point k-mesh for the non-self-consistent bands, spin-polarised): 4.7 min on 4 vCPUs (Intel Xeon).", "Together these used 21 vCPU-minutes."]}}